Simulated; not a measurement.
{"formula": "Ta3Co3C", "space_group": "Fd-3m", "property": "magnetic moments under pressure", "method": {"name": "r²SCAN, from cells of slightly less and more volume with the shape and atoms relaxed, at 0 K", "program": "dft", "known_error": "In our tests of r²SCAN on three strongly magnetic metals, the net moment's fall with pressure was within 12% of the measured one in two of them, but three times too small in YFe₂, and in 29 crystals whose d ln m/d ln V was 1 or more, another meta-GGA found no magnetic order in half, and typically differed by a factor of two in the rest."}, "notes": ["The values leave out spin–orbit coupling.", "The remaining notes are on the crystal's structure and ground state.", "r²SCAN puts the magnetic metals Cr, Fe and Co too low in energy beside many of their compounds, so one that has been made can seem unstable, most of all where that element is among its competing phases.", "r²SCAN can give a metal moments that are too large, or that the real one lacks, and can choose the wrong order."], "caution": "Some of these results are doubtful; see the notes after them.", "values": {"log_moment_slope_with_log_volume": 2.44, "hydrostatic_bulk_modulus_GPa": 209}, "structure": {"origin_choice": 2, "cell": {"a": 11.317}, "sites": [["Ta", "48f", 0.4317, 0.125, 0.125], ["Co", "16c", 0, 0, 0], ["Co", "32e", 0.2025, 0.2025, 0.2025], ["C", "16d", 0.5, 0.5, 0.5]], "relaxed_in": "r²SCAN", "starting_structure": "a calculated one from the Materials Project"}, "ground_state": {"method": "r²SCAN", "program": "dft", "energy_above_hull_meV_per_atom": 57, "magnetic_order": "ferromagnetic"}, "notes_on_the_results": {"notes": ["With 2% less and more volume (steps of 0.02 in ln V), and the shape and atoms relaxed, in the same magnetic order, the pressure changes by +4.35 and −4.00 GPa, which is a bulk modulus of 209 GPa.", "The integral of the spin density's size, which is 0.83 μB per atom, changes by −5.08% when squeezed and by +4.68% when stretched, so d ln m/d ln V is 2.44. The net moment changes by −0.358 and +0.350 μB per formula unit.", "Its elastic constants didn't settle whether the structure is mechanically stable, and these results are for it with its symmetry kept."]}, "run_times": {"this_property": ["r²SCAN relaxation in a fixed cell, 3 runs (28 atoms, 6×6×6 k-mesh, spin-polarised): from 28 s to 56 s (both of those: 4 steps) on 16 vCPUs (AMD EPYC), summing to 1.9 min."]}}